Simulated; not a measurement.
{"material": "amorphous Al₃₉Si₃₁Hf₂₁Zr₉ oxide", "nominal_atomic_percent": {"Al": 13.9, "Hf": 7.49, "O": 64.35, "Si": 11.05, "Zr": 3.21}, "how_its_cells_were_made": "The learned potential PET-MAD-S 1.6 cooled 6 melts of about 100 atoms (starting temperature 3900 to 4500 K) at 86 to 99 K/ps, with its pressure corrected to DFT's, to 45% of their starting temperature, and then to 300 K in a few ps. VASP, in r²SCAN+rVV10 without spin, then relaxed each glass's atoms and volume at 0 K. Springs kept the hot anions from pairing. So fast a quench leaves more disorder than a real glass has, and the composition may really crystallise or unmix.", "cell": "Number 4 of 6. One cell's values scatter about the glass's.", "atoms_in_the_cell": {"Al": 14, "Hf": 8, "O": 65, "Si": 11, "Zr": 3}, "structure": {"method": "A learned potential's quench, last relaxed in r²SCAN+rVV10 by our DFT code.", "cubic_cell_side_angstrom": 10.644, "positions_angstrom": {"Al": [[1.42, 1.89, 5.6], [7.22, 8.4, 7.38], [10.1, 7.01, 8.11], [7.24, 2.38, 1.28], [0.69, 3.27, 2.59], [5.11, 6.54, 0.33], [0.97, 6.34, 2.89], [5.44, 5.99, 3.68], [3.17, 3.41, 3.61], [8.41, 7.33, 0.37], [4.48, 1.41, 10.46], [8.98, 7.79, 3.46], [5.03, 0.95, 3.03], [10.04, 3.53, 7.69]], "Hf": [[5.95, 3.36, 4.58], [8.59, 4.85, 2.81], [0.92, 9.64, 3.56], [3.51, 9.59, 1.07], [7.84, 4.89, 9.69], [4.58, 8.61, 8.76], [1.14, 9.43, 6.96], [4.2, 8.75, 5.6]], "O": [[0.85, 7.25, 6.89], [6.69, 9.07, 8.91], [9.27, 6.52, 9.67], [5.1, 9.95, 3.79], [4.21, 5.04, 0.57], [9.94, 5.26, 7.35], [5.59, 7.86, 6.93], [10.28, 0.28, 10.2], [5.8, 9.53, 1.52], [6.61, 4.77, 3.11], [8.71, 6.66, 1.95], [5.45, 7.09, 2.13], [0.15, 0.33, 2.28], [1.79, 9.61, 0.15], [1.4, 5.91, 4.54], [3.46, 6.61, 6.11], [10.45, 2.71, 6.03], [8.16, 3.68, 4.9], [4.81, 6.57, 9.0], [6.4, 2.11, 2.78], [0.12, 7.88, 2.91], [3.99, 0.96, 1.51], [1.5, 0.07, 8.4], [3.45, 2.31, 9.43], [1.59, 2.77, 4.08], [6.45, 1.49, 5.27], [8.48, 1.12, 1.07], [8.92, 0.95, 4.89], [5.22, 7.65, 4.31], [1.52, 4.66, 10.53], [7.44, 9.87, 6.25], [0.22, 8.58, 8.83], [8.01, 3.94, 1.0], [5.68, 3.48, 6.76], [4.26, 4.67, 4.04], [0.29, 2.48, 0.83], [9.88, 10.23, 6.99], [9.68, 3.75, 9.54], [4.9, 10.36, 6.61], [6.2, 1.53, 0.14], [4.23, 2.13, 4.08], [7.04, 5.66, 7.92], [1.26, 0.18, 5.28], [0.05, 4.91, 2.41], [8.84, 6.26, 4.42], [2.44, 3.7, 2.02], [6.66, 1.22, 7.87], [8.27, 3.28, 7.43], [4.12, 8.0, 0.05], [3.1, 8.83, 7.47], [6.45, 3.51, 9.27], [2.62, 2.21, 6.75], [8.41, 9.03, 0.45], [8.66, 7.5, 7.05], [6.89, 6.39, 0.01], [6.21, 5.51, 5.43], [1.06, 3.03, 8.61], [7.45, 8.61, 3.35], [3.32, 4.46, 7.88], [4.58, 10.37, 9.9], [9.64, 9.12, 4.65], [2.3, 6.36, 1.79], [2.07, 8.44, 5.14], [9.72, 2.82, 3.28], [2.66, 9.36, 2.81]], "Si": [[2.69, 5.01, 1.01], [0.51, 3.5, 10.13], [6.28, 0.48, 6.45], [6.74, 2.86, 7.83], [9.01, 10.19, 5.68], [10.07, 0.95, 0.99], [5.89, 8.58, 2.98], [0.78, 9.92, 9.61], [1.91, 6.86, 5.71], [2.76, 2.99, 8.15], [9.29, 2.5, 4.82]], "Zr": [[8.16, 5.53, 6.22], [6.94, 10.2, 10.64], [4.93, 5.57, 7.28]]}}, "density": {"method": "The volume that VASP's r²SCAN+rVV10 gave after the learned potential's quench.", "known_error": "It was 4% from the measured density (root mean square) in 45 oxide glasses and dense films.", "g_per_cm3": 4.72}, "thermal_conductivity": {"method": "Calculated by the harmonic theory of Allen and Feldman, in r²SCAN+rVV10 without spin, by our plane-wave PAW DFT code. That relaxed the cell's atoms again at its volume, to 0.003 eV/Å, and found its force constants by perturbation theory, at 500 eV and Γ. They were interpolated to 4×4×4 wavevectors, with the long-ranged forces of the Born charges. A mode's diffusivity sums its couplings to the others by the heat flux, and we gave that sum's delta function a Gaussian's standard deviation of 1.4 meV, which is four spacings of the lower half of the modes. The modes have Bose–Einstein statistics, and the structure is frozen at every temperature. Anharmonicity, the long free paths of sound waves, any electrons' heat and a film's interfaces are left out.", "known_error": "It usually reads low, and it failed its check on films. For about 55 bulk oxide glasses at room temperature, it gave a median 0.8 of the measured value, and 0.65 to 1.1 for eight in ten. About a quarter of those were measured as diffusivities, which we multiplied by our own heat capacities. For 19 oxide and nitride films the median was 0.8 too, but that range was 0.5 to 1.6, and it predicted the changes between one laboratory's films no better than assuming none. In–Zn and In–Ga–Zn oxides read 0.45 to 0.75, and no oxide of Hf or Zr could be checked. Other temperatures are nearly unchecked, and the cold values can be much lower still, as Si₃N₄'s was at 100 K.", "at_300_k_w_per_m_k": 0.894, "along_x_y_and_z_at_300_k_w_per_m_k": [0.838, 0.894, 0.95], "by_temperature_w_per_m_k": {"100 K": 0.373, "150 K": 0.56, "200 K": 0.705, "250 K": 0.814, "300 K": 0.894, "400 K": 0.999, "500 K": 1.06, "600 K": 1.1}}, "dielectric_response": {"method": "Perturbation theory in r²SCAN+rVV10 by our DFT code, on a shifted 2×2×2 mesh, with the ions' part from the harmonic modes at Γ. One soft mode can dominate that part in a cell.", "known_error": "These weren't themselves checked against measurements. In 356 oxide cells both constants were a median 2% above those of a method in VASP, whose static constant erred by about 25% against measured oxides. That one was 1.6 to 1.8 times too high for five of nine films with much La or Zr, and only 0.4 to 0.6 of the four highest measured constants, those of Nb₂O₅, SrTa₂O₆, LaLuO₃ and a bismuth borate.", "electronic_dielectric_constant": 3.16, "static_dielectric_constant": 9.58, "mean_born_charges_e": {"Al": 2.87, "Hf": 4.6, "O": -1.97, "Si": 3.41, "Zr": 4.56}}, "run_times": ["r²SCAN+rVV10 relaxation, perturbation theory with a field and Allen–Feldman sums in our DFT code (101 atoms): 472 s on 16 vCPUs (AMD EPYC)."]}